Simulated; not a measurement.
{"formula": "Ba6IrS2I3", "space_group": "C2/m", "property": "Bader charges", "method": {"name": "r²SCAN+rVV10, with Bader's analysis of the density", "program": "our DFT code", "known_error": "In our tests on over 100 crystals, our DFT code's and VASP's mean charges of an element differed by 0.01 e in the median, and by about 0.3 e at most, in perchlorates, where our DFT code's match a calculation with all the electrons."}, "notes": ["A Bader charge is not an oxidation state: in a salt it's usually smaller, and in an alloy it also counts how the atoms share the space.", "Our own script averages the atoms' charges, and gives any maximum of the density on a bond between two like atoms of a non-metal or metalloid to those atoms.", "Electrons between the atoms, as in an electride, count as an atom's unless the density has a maximum there.", "The values leave out spin–orbit coupling.", "The remaining notes are on the crystal's structure and ground state.", "r²SCAN+rVV10 can give a metal moments that are too large, or that the real one lacks, and can choose the wrong order."], "caution": "The crystal's structure or ground state is in some doubt; see the notes after the results.", "values": {"mean_charges_e": {"Ba": 1.28, "Ir": -2.2, "S": -1.49, "I": -0.83}, "mean_basin_volumes_Å3": {"Ba": 29.8, "Ir": 45.2, "S": 37.4, "I": 52.6}}, "structure": {"cell": {"a": 8.037, "b": 13.809, "c": 8.682, "beta": 108.5}, "sites": [["Ba", "4i", 0.2636, 0, 0.7969], ["Ba", "8j", 0.224, 0.1574, 0.1973], ["Ir", "2a", 0, 0, 0], ["S", "4g", 0, 0.3307, 0], ["I", "2d", 0, 0.5, 0.5], ["I", "4h", 0, 0.1713, 0.5]], "relaxed_in": "r²SCAN+rVV10", "starting_structure": "a calculated one from the Alexandria database"}, "ground_state": {"method": "r²SCAN+rVV10", "program": "our DFT code", "energy_above_hull_meV_per_atom": 6, "magnetic_order": "ferromagnetic", "kind_of_order_is_decided_in_this_method": false}, "notes_on_the_results": {"notes": ["The remaining notes are on the crystal's structure and ground state.", "The magnetic order is undecided, since a rougher run with opposed spins, which are slight within the atomic spheres, ended near or below parallel spins and wasn't followed up."]}, "run_times": {"this_property": ["Our DFT code, r²SCAN+rVV10 single point with Bader charges (12 atoms, 192 k-points, spin-polarised): 1.9 min on 16 vCPUs (Intel Xeon)."]}}